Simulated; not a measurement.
{"formula": "Mg4TeSe2S", "space_group": "P-4m2", "property": "point defect", "of": {"defect": "Tm on Mg's site", "site": ["Mg", "2g", 0, 0.5, 0.6077]}, "method": {"name": "r²SCAN+rVV10 supercell at one k-point, searched from several starting structures in PBEsol, corrected for its size, and set against HSE06's band edges, with the 4f electrons of Tm held in the core, as many as Tm³⁺ has", "program": "VASP 6.6.1, with our DFT code for the band edges and the permittivity, and pydefect 0.10.1 for the correction", "known_error": "This sort of defect wasn't checked systematically, but donors' levels deeper than 0.1 eV were 0.4 eV from measured ones on average, and anion vacancies' 0.6 eV; any level at which the 4f shell of Tm gains or loses an electron is missing, and so is any charge that needs one; formation energies were 0.5 eV off for Schottky and Frenkel pairs, nearly all in halides, and a like calculation of neutral oxygen vacancies was 0.8 eV off."}, "notes": ["Charges from +1 to −1 were calculated, in a supercell of 48 atoms whose images lie 9.5 Å apart. There, at one mean-value k-point, away from Γ, VASP relaxed twelve defect structures with PBEsol, and then, with r²SCAN+rVV10, the best at each charge that the defect held. A relaxation stops, often at its first step in the second functional, once it is predicted to gain under 4 meV more in the first or 8 meV in the second, and that gain is counted. One that runs out of steps may have up to 50 meV left. The size correction (after Kumagai and Oba) uses a static permittivity of 6.8 to 6.9 by axis. Of two sites it is on the one that is lowest at a charge of +1, by 0.12 eV in PBEsol. Its other charges were started only there, and on another site its levels may differ.", "The 4f electrons of Tm are held in the core, so any band edge, level or trapping that they would bring is left out.", "The remaining notes are on the crystal's structure and ground state.", "The gap in r²SCAN+rVV10 is typically 20 to 30% too narrow, by our tests."], "caution": "Some of these results are doubtful; see the notes after them.", "structure": {"cell": {"a": 4.259, "c": 11.794}, "sites": [["Mg", "2g", 0, 0.5, 0.1467], ["Mg", "2g", 0, 0.5, 0.6077], ["Te", "1a", 0, 0, 0], ["Se", "2f", 0.5, 0.5, 0.2702], ["S", "1d", 0, 0, 0.5]], "relaxed_in": "r²SCAN+rVV10", "starting_structure": "a calculated one, made by putting other elements into a structure from the Materials Project or the Crystallography Open Database and relaxing it with the learned potential PET-OMat"}, "values": {"host_band_gap_eV": 2.86, "stable_charges": [1, 0], "further_charges_may_be_stable": true, "transition_levels": [{"charges": "+1/0", "above_valence_band_eV": 2.28, "below_conduction_band_eV": 0.58, "kind": "electron localised at the defect"}], "formation_energy_with_fermi_level_at_valence_band_top_eV": {"+1": -0.96, "0": 1.31, "-1": 4.58}, "formation_energy_with_fermi_level_in_mid_gap_eV": 0.47, "growth_for_these_energies": {"favours_the_defect": "most", "chemical_potentials_from_elements_at_0_K_eV": {"Tm": -1.17, "Mg": 0.0}, "in_equilibrium_with": ["the phases into which the crystal would decompose, in its place", "elemental Mg", "solid MgS from the Materials Project", "solid Tm₅S₆ from Alexandria"]}, "unpaired_electrons_outside_4f_shells": {"+1": 0, "0": 1}, "capture_of_a_carrier": {"charge_before": 0, "captures": "hole", "zero_phonon_line_eV": 2.28, "relaxation_energy_eV": 0.89, "mean_phonon_energy_meV": 28, "huang_rhys_factor": 31.5, "classical_barrier_to_nonradiative_capture_eV": 0.54, "emission_peak_if_radiative_eV": 1.39, "emission_width_at_300_K_eV": 0.53}}, "ground_state": {"method": "r²SCAN+rVV10", "program": "our DFT code", "energy_above_hull_meV_per_atom": 48, "magnetic_order": "none"}, "notes_on_the_results": {"notes": ["Aligned by the mean electrostatic potential, HSE06's valence-band top lies 0.30 eV below r²SCAN+rVV10's, and its conduction-band bottom 0.03 eV above r²SCAN+rVV10's, whose gap is 2.53 eV with the supercell's settings. These values leave out spin–orbit coupling, which narrows the ground state's gap by 0.05 eV. Unless it is said below, a deep level stays put while those edges move, so its depth changes by that edge's shift.", "At the level (+1/0) the electron is localised on a single Tm (one with 2 S and 2 Se neighbours). Its energy is taken from the orbital that it fills, in the distorted cell with that orbital empty, since r²SCAN would spread it out, and moves with the conduction-band bottom from r²SCAN to HSE06. It isn't known whether the defect can turn negative, since no starting structure put a second electron into the first one's distortion.", "At a charge of +1, it has 2 S at 2.57 Å and 2 Se at 2.67 Å, where Mg had 2 S at 2.48 Å and 2 Se at 2.57 Å. At a charge of 0 the defect has the localised electron. 54% of its orbital is on one Tm, with 8% on one Se, 4.4 Å away. The Tm's 2 bonds to S, of 2.57 Å, lengthen by 0.03 Å, and its 2 bonds to Se, of 2.67 Å, lengthen by between 0.01 and 0.14 Å. The Tm moves 0.29 Å relative to those neighbours.", "At a charge of −1 it or the atoms near it can rearrange, but the best such structure that was found misses being stable by 0.41 eV where it comes nearest: it has 2 S at 2.60 Å and 2 Se at 2.69 to 2.89 Å, where Mg had 2 S at 2.48 Å and 2 Se at 2.57 Å, and lies 0.4 Å off the site.", "The competing phases have Tm only as trivalent, so a real phase with another valence could raise the defect's least cost. These energies put the crystal 48 meV per atom above its competing phases of other formulas, so it is taken as level with them, which narrows the chemical potentials' range or fixes them.", "At a charge of 0 the defect can capture a hole from the valence-band top, which frees 2.28 eV. The atoms then move, by 5.9 amu^½ Å in mass-weighted distance, and give 0.89 eV to phonons, so the emission peaks at 1.39 eV. Of that relaxation, 0.15 eV is the correction for the cell's size, mostly for the ions' polarisation beyond it. The motion and its forces are only those within the cell. By the forces that set off that motion, the phonons' mean energy is 28 meV, and so the Huang–Rhys factor is 32. That makes the band 0.37 eV wide at half its height in the cold, and 0.53 eV at 300 K. The two states' parabolas cross 0.54 eV up, which is the classical barrier to capture without light. Any error in HSE06's gap passes into these energies. Stiff modes rule the phonons' mean energy, so the Huang–Rhys factor is a lower bound. This isn't the light of a transition within Tm's own d or f shells, which wasn't calculated. In our tests in GaN, this method's emission peaks were 0.15 to 0.9 eV too low.", "With the Fermi level less than 0.96 eV above the valence-band top its energy is below zero, so it would form until it had pushed the Fermi level back.", "Only the nearest neighbours are listed, so longer bonds may be left out. HSE06 often makes so wide a gap too narrow, by a few tenths of an eV or, in the widest, by over 2 eV, so levels may lie further from one edge or both than is given, and one just inside the true gap may be missed. The edges' error also passes into the formation energies of charged states, and of those with a shallow or localised carrier."]}, "run_times": {"this_property": ["Our DFT code, r²SCAN single point, 2 runs (8 atoms): 8 s (50 k-points) and 14 s (196 k-points) on 4 vCPUs (AMD EPYC).", "Our DFT code, r²SCAN single point with band energies, 2 runs (8 atoms, 50 k-points): 8 s (bands at 11 k-points) and 14 s (bands at 41 k-points) on 4 vCPUs (AMD EPYC).", "Our DFT code, HSE06 single point with band energies (8 atoms, 50 k-points, bands at 3 k-points): 52 s on 16 vCPUs (AMD EPYC).", "Our DFT code, r²SCAN single point with band energies (8 atoms, 147 k-points, bands at 4 k-points): 11 s on 4 vCPUs (AMD EPYC).", "Our DFT code, r²SCAN DFPT Γ-point phonons, permittivity and Born charges with their ground state (8 atoms, 100 k-points, further k-points of its own for the field's response): 35 s on 16 vCPUs (AMD EPYC).", "pydefect, finite-size charge corrections, 19 runs: 2 to 4 s each on 4 vCPUs (AMD EPYC), summing to 51 s.", "Its runs, timed or not, include those on the perfect crystal, and any on an element, but not those behind its hull of competing phases."]}}